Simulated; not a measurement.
{"formula": "YRu6P4", "space_group": "P-6m2", "property": "Mössbauer parameters", "of": {"nucleus": "99Ru"}, "method": {"name": "r²SCAN", "program": "dft", "known_error": "In our tests its isomer shifts missed 11 measured ones by 0.06 mm/s on average, of a range of 1.9."}, "notes": ["The parameters are for atoms at rest. Velocities are for the γ ray of 89.4 keV. The coupling is eQVzz, for the excited level's tabulated quadrupole moment Q of +231 mb (Stone, IAEA, INDC(NDS)-0833, 2021). A site's number counts its element's sites in the structure's order.", "The isomer shift is against Ru metal, from the density at the nucleus by a straight line that is fitted to the measured shifts of 11 sites. Four of those are complex ions, which we calculated in salts of our own choice. We haven't compared this nucleus's calculated couplings with measured ones."], "values": {"sites": {"Ru1": {"isomer_shift_mm_per_s": -0.46, "quadrupole_coupling_mm_per_s": -0.58, "Vzz_1e21_V_per_m2": -7.51, "asymmetry": 0.58, "Vzz_axis": "at right angles to c (towards a neighbouring P)"}, "Ru2": {"isomer_shift_mm_per_s": -0.43, "quadrupole_coupling_mm_per_s": -0.3, "Vzz_1e21_V_per_m2": -3.91, "asymmetry": 0.07, "Vzz_axis": "at right angles to c"}}, "mean_isomer_shift_mm_per_s": -0.44}, "structure": {"cell": {"a": 6.899, "c": 3.718}, "sites": [["Y", "1a", 0, 0, 0], ["Ru", "3j", 0.5351, 0.4649, 0], ["Ru", "3k", 0.1995, 0.8005, 0.5], ["P", "1c", "1/3", "2/3", 0], ["P", "3k", 0.8107, 0.1893, 0.5]], "relaxed_in": "r²SCAN", "starting_structure": "a guess, made by putting other elements into another crystal's structure, and relaxing or resizing it with learned potentials"}, "ground_state": {"method": "r²SCAN", "program": "dft", "energy_above_hull_meV_per_atom": 5, "magnetic_order": "none"}, "notes_on_the_results": {"notes": ["By Löwdin's projections, Ru1's d orbitals hold 7.39 electrons, and dxy + dx²−y² − (dxz + dyz)/2 − dz² is −0.04, with z along the axis of Vzz; Ru2's d orbitals hold 7.47 electrons, and dxy + dx²−y² − (dxz + dyz)/2 − dz² is +0.06, with z along the axis of Vzz. These counts move charge from anions to cations, so they compare only between sites with like neighbours, and to about 0.03 electron. A positive imbalance makes Vzz more positive, but uneven p orbitals, which aren't counted, often outweigh it."]}, "run_times": {"this_property": ["r²SCAN single point with electric field gradients, 2 runs (11 atoms): 20 s (637 k-points) and 34 s (1,377 k-points) on 4 vCPUs (AMD EPYC).", "r²SCAN single point (11 atoms, 637 k-points): 26 s on 4 vCPUs (AMD EPYC).", "Together these used 5.3 vCPU-minutes."]}}